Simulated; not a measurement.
{"formula": "C13H16ClN3O2S", "space_group": "P-1", "property": "refractive index and optical absorption", "method": {"name": "r²SCAN+rVV10 by independent particles, moved to HSE06's gap, without excitons, local fields, phonons or spin–orbit coupling", "program": "dft", "known_error": "In our tests on three crystals of molecules or rare-gas atoms the refractive index was 6 to 9% too high, partly because their relaxed cells are denser than the measured ones."}, "notes": ["Local fields, which are strong in a molecule or a molecular ion, would lower the index most along its bonds, and can halve the birefringence, though they hardly changed a carbonate's.", "The onsets rest on HSE06's gap, which is too narrow in such crystals, and leave out excitons, which lower a real edge and so take back much of that error, or reverse it. In our two tests, that gap lay 0.3 and 0.4 eV above the measured edge of absorption.", "Coordinates of k are in the reciprocal axes of the conventional cell.", "The remaining notes are on the crystal's structure and ground state.", "In a crystal of molecules, the gap in r²SCAN+rVV10 was typically 35 to 45% narrower than by G₀W₀ in our tests."], "values": {"refractive_index_at_long_wavelengths": 1.78, "electronic_permittivity": 3.17, "refractive_index_at_589_nm": 1.83, "refractive_index_at_589_nm_by_polarisation": {"at 41° from b": 1.72, "at 46° from a": 1.79, "at 16° from c": 1.96}, "birefringence_at_long_wavelengths": 0.205, "birefringence_at_589_nm": 0.244, "abbe_number": 22, "onset_of_direct_absorption_at_1_per_μm_eV": 4.24, "onset_above_band_gap_eV": 0.08, "onset_of_direct_absorption_at_10_per_μm_eV": 4.27, "direct_absorption_at_589_nm_per_μm": 0, "efficiency_of_an_ideal_solar_cell_0.5_μm_thick_by_direct_absorption_percent": 0.0}, "structure": {"cell": {"a": 4.781, "b": 9.366, "c": 15.768, "alpha": 79.22, "beta": 85.88, "gamma": 84.5}, "sites": [["C", "2i", 0.0628, 0.0245, 0.1717], ["C", "2i", 0.0728, 0.8733, 0.7015], ["C", "2i", 0.1042, 0.0308, 0.2571], ["C", "2i", 0.1256, 0.3058, 0.7198], ["C", "2i", 0.1537, 0.8907, 0.8726], ["C", "2i", 0.2257, 0.4545, 0.6965], ["C", "2i", 0.3243, 0.3367, 0.9774], ["C", "2i", 0.2877, 0.785, 0.7452], ["C", "2i", 0.304, 0.6354, 0.5684], ["C", "2i", 0.3284, 0.7964, 0.8304], ["C", "2i", 0.3802, 0.5205, 0.7435], ["C", "2i", 0.4673, 0.4602, 0.8321], ["C", "2i", 0.4734, 0.6702, 0.7059], ["H", "2i", 0.042, 0.8702, 0.6344], ["H", "2i", 0.0437, 0.4726, 0.5791], ["H", "2i", 0.0678, 0.411, 0.8705], ["H", "2i", 0.1042, 0.6878, 0.2729], ["H", "2i", 0.19, 0.3939, 0.0215], ["H", "2i", 0.0771, 0.1301, 0.5202], ["H", "2i", 0.1908, 0.2457, 0.6676], ["H", "2i", 0.2095, 0.246, 0.7796], ["H", "2i", 0.1861, 0.9001, 0.9385], ["H", "2i", 0.2717, 0.9621, 0.291], ["H", "2i", 0.3931, 0.0942, 0.5378], ["H", "2i", 0.2854, 0.2211, 0.9921], ["H", "2i", 0.3103, 0.3265, 0.2764], ["H", "2i", 0.5432, 0.348, 0.9876], ["H", "2i", 0.4131, 0.223, 0.4226], ["H", "2i", 0.501, 0.7309, 0.8634], ["O", "2i", 0.2507, 0.0799, 0.5001], ["O", "2i", 0.2918, 0.5257, 0.1474], ["N", "2i", 0.1597, 0.5255, 0.6136], ["N", "2i", 0.2707, 0.3982, 0.8883], ["N", "2i", 0.4742, 0.6953, 0.612], ["S", "2i", 0.2708, 0.6888, 0.4602], ["Cl", "2i", 0.2818, 0.9064, 0.1184]], "relaxed_in": "r²SCAN+rVV10", "starting_structure": "a measured one from the Crystallography Open Database"}, "ground_state": {"method": "r²SCAN+rVV10", "program": "dft", "energy_above_hull_meV_per_atom": 197, "magnetic_order": "none"}, "notes_on_the_results": {"notes": ["Every transition is moved up by 0.85 eV, which makes the least direct gap 4.24 eV, as in HSE06. The band gap in HSE06 is 4.16 eV, and without phonons nothing is absorbed between the two.", "The transition across r²SCAN+rVV10's least direct gap, at the zone-boundary point k = (0.5, 0.5, 0), is weak: its Kane energy 2|p|²/m is 1.00 eV, as a mean over polarisations. The first transition at that point whose mean Kane energy is 1 eV or more lies 1.00 eV higher. But absorption is strong just above that gap, so the transition across the least direct gap doesn't describe the edge.", "Some polarisation reaches 1 per μm at 4.24 eV, and at 4.71 eV all of them do, a spread of 0.47 eV. The first polarisation lies at 11° from c and the last at 22° from a, 85° apart.", "Up to 11 eV, the mean ε₂, smoothed by 0.1 eV, has peaks of 2.5 at 4.4 eV, 3.2 at 5.7 eV and 3.1 at 6.2 eV.", "The remaining notes are on the crystal's structure and ground state.", "Its volume ends 7% smaller than in the measured structure from which it began. The calculation leaves out thermal and zero-point expansion."]}, "run_times": {"this_property": ["HSE06 single point with band energies (72 atoms, 8 k-points, bands at 4 k-points): 28 s on 32 vCPUs (Intel Xeon).", "r²SCAN+rVV10 single point with independent-particle optics (72 atoms, 30 k-points, 278 bands, k·p interpolation between the k-points): 1.9 min on 16 vCPUs (Intel Xeon).", "r²SCAN+rVV10 single point with independent-particle optics (72 atoms, 30 k-points, 1 k-point for the optics, 100 empty bands): 69 s on 16 vCPUs (Intel Xeon).", "Together these used 64 vCPU-minutes."]}}